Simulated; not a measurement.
{"formula": "ZnCr2TiO6", "space_group": "R3", "property": "band gap and magnetic moments under pressure", "method": {"name": "r²SCAN+U (U = 1 eV on Cr and 1.4 eV on Ti), from cells of slightly less and more volume with the shape and atoms relaxed, at 0 K", "program": "dft", "known_error": "In our tests of r²SCAN on nine mostly stiff crystals without moments, the gap's dE/d ln V was on average 1.0 eV from the measured one and its dE/dP 7 meV per GPa, though a soft crystal's error per GPa can be many times that, and those tests say nothing of a magnet's slopes."}, "notes": ["The remaining notes are on the crystal's structure and ground state.", "In our tests on oxides, the gap in r²SCAN with a U missed measured ones by 0.5 eV on average, and was about as often too wide as too narrow.", "r²SCAN+U can choose the wrong magnetic order, or give one to a crystal that really has none."], "caution": "Some of these results are doubtful; see the notes after them.", "values": {"gap_slope_with_pressure_meV_per_GPa": null, "gap_slope_with_log_volume_eV": null, "least_direct_gap_slope_with_log_volume_eV": 0.99, "log_moment_slope_with_log_volume": 0.16, "hydrostatic_bulk_modulus_GPa": 211}, "structure": {"cell": {"a": 5.045, "c": 13.645}, "sites": [["Zn", "3a", 0, 0, 0], ["Cr", "3a", 0, 0, 0.2161], ["Cr", "3a", 0, 0, 0.7173], ["Ti", "3a", 0, 0, 0.5135], ["O", "9b", -0.0013, 0.3151, 0.1249], ["O", "9b", 0.0484, 0.6854, 0.2863]], "relaxed_in": "r²SCAN+U (U = 1 eV on Cr and 1.4 eV on Ti)", "starting_structure": "a calculated one from the Alexandria database"}, "ground_state": {"method": "r²SCAN+U", "program": "dft", "energy_above_hull_meV_per_atom": 70, "band_gap_eV": 2.53, "magnetic_order": "ferromagnetic"}, "notes_on_the_results": {"notes": ["With 2% less and more volume (steps of 0.02 in ln V), and the shape and atoms relaxed, in the same magnetic order, the pressure changes by +4.43 and −4.02 GPa, which is a bulk modulus of 211 GPa. Each 1% of volume changes a by 0.29% and c by 0.43%.", "The r²SCAN+U gap changes by −57 meV when squeezed and by +36 meV when stretched. Those make no single slope, as the bottom of the conduction bands moves to another k-point when stretched. The squeezed side alone gives a dE/d ln V of 2.86 eV and the stretched side 1.81, and neither counts as a result.", "The least direct gap changes by −20 meV when squeezed and by +19 meV when stretched, so its dE/d ln V is 0.99 eV and its dE/dP is −4.7 meV per GPa.", "The integral of the spin density's size, which is 0.63 μB per atom, changes by −0.32% when squeezed and by +0.34% when stretched, so d ln m/d ln V is 0.16. The net moment doesn't change.", "A slope of under 1 eV in the volume is within the method's error, so even its sign is unsure."]}, "run_times": {"this_property": ["r²SCAN+U relaxation in a fixed cell, 5 runs (10 atoms, 432 k-points, spin-polarised): from 10 s (4 steps) to 46 s (6 steps) on 16 vCPUs, summing to 2.0 min.", "r²SCAN+U single point with band energies, 3 runs (10 atoms, 432 k-points, spin-polarised): from 10 s (bands at 44 k-points) to 18 s (bands at 43 k-points) on 16 vCPUs (Intel Xeon), summing to 43 s.", "Together these used 44 vCPU-minutes."]}}